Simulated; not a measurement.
{"material": "amorphous Al₀.₆Sc₀.₄O₁.₅ on 4H-SiC", "family": "amorphous insulators on GaN and silicon carbide", "design": {"channel": "4H-SiC", "host": "Al", "guest": "Sc", "share": 0.4, "nitrogen": 0}, "what": "one periodic stack of amorphous Al₀.₆Sc₀.₄O₁.₅ and 4H-SiC(0001), with two interfaces", "formula": "Al25Sc17C120H24O75Si120", "method": "Quenched from the melt with the learned potential PET-MAD, and partly relaxed in r²SCAN with the channel's inner planes held. The barriers use this stack's line-up, HSE06 edges for the channel, and dielectric-dependent PBE0 edges for the vibrating glass. The channel is two mirrored halves, whose backs are capped with hydrogen and face each other across a gap.", "check_against_measurements": {"summary": "Barriers for holes were compared with 18 photoemission values from three groups, mostly of simple oxides on GaN. A change of insulator within one group's values was 0.63 eV off, against 1.03 eV for predicting no change, but among the metal oxides alone it was hardly better than predicting no change. Barriers for electrons failed the same check (1.6 eV off, no better than no change), and oxynitrides, the interface's own dipole and the other properties are unchecked.", "properties": {"barrier for holes": {"bar": "missed, with an error in a change of 0.63 eV, where 0.5 was allowed and predicting no change gives 1.03", "least_change_taken_as_resolved": "0.65 eV"}}, "failed": {"barrier for electrons": "an error in a change of 1.63 eV, against a bar of 0.50 and 1.60 for predicting no change"}}, "known_limit": "Against 12 measured cases on GaN and SiC, ten of this method's conduction edges were within about 0.8 eV, as often high as low. MgO's was about 3 eV too low, and that of an oxide of Al and Ti 1.5 eV too high. So a change in the barrier for electrons between insulators was no better than predicting none.", "caveats": ["By our own rule, a cell is partly crystallised if its cations' strongest Bragg peak is over half a perfect crystal's. Glassy ones have 0.15 to 0.4 of it, and some lie between.", "The hybrid's gaps of these glasses can miss those of real films by about 2 eV either way. Silica's is 9.9 eV against a measured 8.9 (Afanas'ev and Stesmans, 2000), and MgO's barriers on GaN are 2.3 eV for holes and 0.1 for electrons, against a measured 1.2 and 2.8 (Supardan and colleagues, 2019)."], "against_photoemission": "This very pair wasn't compared. In the check's Al₂O₃ on 4H-SiC, the insulator's conduction edge over the channel's valence edge is 0.82 eV below one group's measured value, and the barrier for holes is 0.71 eV above one group's measured value. This design may miss by another amount.", "quench_ps": 13.8, "partly_crystallised": false, "strongest_bragg_peak_of_the_cations": 0.185, "barriers_ev": {"electrons": 0.876, "holes": 2.501}, "r2scan_gap_at_one_k_point_ev": 2.857, "largest_force_left_ev_angstrom": 0.088, "structure_from_learned_potential": {"lattice_angstrom": [[9.228, 5.328, 0.0], [-9.228, 5.328, 0.0], [0.0, 0.0, 44.146]], "sites_fractional": [["Si", 0.0002, 0.5011, 0.6216], ["Si", 0.1653, 0.835, 0.6206], ["Si", 0.9996, 0.0008, 0.6193], ["Si", 0.1678, 0.3369, 0.6211], ["Si", 0.3385, 0.67, 0.6217], ["Si", 0.3318, 0.1698, 0.6226], ["Si", 0.505, 0.5027, 0.6223], ["Si", 0.67, 0.8374, 0.6203], ["Si", 0.503, 0.0005, 0.6209], ["Si", 0.6677, 0.3339, 0.6216], ["Si", 0.8337, 0.6695, 0.6201], ["Si", 0.8337, 0.1691, 0.6203], ["C", 0.1693, 0.6693, 0.6078], ["C", 0.3346, 0.0033, 0.6083], ["C", 0.168, 0.1693, 0.607], ["C", 0.3365, 0.5026, 0.6076], ["C", 0.5013, 0.8352, 0.6062], ["C", 0.4993, 0.3328, 0.6077], ["C", 0.6676, 0.6688, 0.6065], ["C", 0.8353, 0.0032, 0.6057], ["C", 0.6664, 0.168, 0.6065], ["C", 0.833, 0.501, 0.607], ["C", 0.0008, 0.8343, 0.6057], ["C", 0.0015, 0.3358, 0.6067], ["Si", 0.1672, 0.667, 0.5643], ["Si", 0.3337, 0.001, 0.5643], ["Si", 0.1673, 0.1674, 0.5639], ["Si", 0.3341, 0.5007, 0.5643], ["Si", 0.5, 0.8335, 0.5637], ["Si", 0.4995, 0.3329, 0.5643], ["Si", 0.6664, 0.6668, 0.5638], ["Si", 0.8335, 0.0005, 0.5634], ["Si", 0.6665, 0.1669, 0.5638], ["Si", 0.833, 0.4999, 0.564], ["Si", 0.9998, 0.8331, 0.5633], ["Si", 0.0003, 0.3338, 0.5639], ["C", 0.1667, 0.5, 0.5496], ["C", 0.3333, 0.8333, 0.5496], ["C", 0.1667, 1.0, 0.5496], ["C", 0.3333, 0.3333, 0.5496], ["C", 0.5, 0.6667, 0.5496], ["C", 0.5, 0.1667, 0.5496], ["C", 0.6667, 0.5, 0.5496], ["C", 0.8333, 0.8333, 0.5496], ["C", 0.6667, 1.0, 0.5496], ["C", 0.8333, 0.3333, 0.5496], ["C", 0.0, 0.6667, 0.5496], ["C", 0.0, 0.1667, 0.5496], ["Si", 0.1667, 0.5, 0.5067], ["Si", 0.3333, 0.8333, 0.5067], ["Si", 0.1667, 1.0, 0.5067], ["Si", 0.3333, 0.3333, 0.5067], ["Si", 0.5, 0.6667, 0.5067], ["Si", 0.5, 0.1667, 0.5067], ["Si", 0.6667, 0.5, 0.5067], ["Si", 0.8333, 0.8333, 0.5067], ["Si", 0.6667, 1.0, 0.5067], ["Si", 0.8333, 0.3333, 0.5067], ["Si", 0.0, 0.6667, 0.5067], ["Si", 0.0, 0.1667, 0.5067], ["C", 0.1667, 0.6667, 0.4924], ["C", 0.3333, 0.0, 0.4924], ["C", 0.1667, 0.1667, 0.4924], ["C", 0.3333, 0.5, 0.4924], ["C", 0.5, 0.8333, 0.4924], ["C", 0.5, 0.3333, 0.4924], ["C", 0.6667, 0.6667, 0.4924], ["C", 0.8333, 0.0, 0.4924], ["C", 0.6667, 0.1667, 0.4924], ["C", 0.8333, 0.5, 0.4924], ["C", 0.0, 0.8333, 0.4924], ["C", 0.0, 0.3333, 0.4924], ["Si", 0.1667, 0.6667, 0.4496], ["Si", 0.3333, 0.0, 0.4496], ["Si", 0.1667, 0.1667, 0.4496], ["Si", 0.3333, 0.5, 0.4496], ["Si", 0.5, 0.8333, 0.4496], ["Si", 0.5, 0.3333, 0.4496], ["Si", 0.6667, 0.6667, 0.4496], ["Si", 0.8333, 0.0, 0.4496], ["Si", 0.6667, 0.1667, 0.4496], ["Si", 0.8333, 0.5, 0.4496], ["Si", 0.0, 0.8333, 0.4496], ["Si", 0.0, 0.3333, 0.4496], ["C", 1.0, 0.5, 0.4355], ["C", 0.1667, 0.8333, 0.4355], ["C", 0.0, 0.0, 0.4355], ["C", 0.1667, 0.3333, 0.4355], ["C", 0.3333, 0.6667, 0.4355], ["C", 0.3333, 0.1667, 0.4355], ["C", 0.5, 0.5, 0.4355], ["C", 0.6667, 0.8333, 0.4355], ["C", 0.5, 1.0, 0.4355], ["C", 0.6667, 0.3333, 0.4355], ["C", 0.8333, 0.6667, 0.4355], ["C", 0.8333, 0.1667, 0.4355], ["Si", 1.0, 0.5, 0.3926], ["Si", 0.1667, 0.8333, 0.3926], ["Si", 0.0, 0.0, 0.3926], ["Si", 0.1667, 0.3333, 0.3926], ["Si", 0.3333, 0.6667, 0.3926], ["Si", 0.3333, 0.1667, 0.3926], ["Si", 0.5, 0.5, 0.3926], ["Si", 0.6667, 0.8333, 0.3926], ["Si", 0.5, 1.0, 0.3926], ["Si", 0.6667, 0.3333, 0.3926], ["Si", 0.8333, 0.6667, 0.3926], ["Si", 0.8333, 0.1667, 0.3926], ["C", 0.1667, 0.6667, 0.3783], ["C", 0.3333, 0.0, 0.3783], ["C", 0.1667, 0.1667, 0.3783], ["C", 0.3333, 0.5, 0.3783], ["C", 0.5, 0.8333, 0.3783], ["C", 0.5, 0.3333, 0.3783], ["C", 0.6667, 0.6667, 0.3783], ["C", 0.8333, 0.0, 0.3783], ["C", 0.6667, 0.1667, 0.3783], ["C", 0.8333, 0.5, 0.3783], ["C", 0.0, 0.8333, 0.3783], ["C", 0.0, 0.3333, 0.3783], ["H", 0.1667, 0.6667, 0.3541], ["H", 0.3333, 0.0, 0.3541], ["H", 0.1667, 0.1667, 0.3541], ["H", 0.3333, 0.5, 0.3541], ["H", 0.5, 0.8333, 0.3541], ["H", 0.5, 0.3333, 0.3541], ["H", 0.6667, 0.6667, 0.3541], ["H", 0.8333, 0.0, 0.3541], ["H", 0.6667, 0.1667, 0.3541], ["H", 0.8333, 0.5, 0.3541], ["H", 0.0, 0.8333, 0.3541], ["H", 0.0, 0.3333, 0.3541], ["Si", 0.9944, 0.4984, 0.001], ["Si", 0.1676, 0.8401, 0.9985], ["Si", 0.9994, 0.0004, 0.001], ["Si", 0.1652, 0.3377, 0.9995], ["Si", 0.3334, 0.6681, 0.9992], ["Si", 0.3354, 0.1712, 0.9988], ["Si", 0.5017, 0.503, 0.999], ["Si", 0.6704, 0.8346, 0.0004], ["Si", 0.4964, 0.9972, 0.997], ["Si", 0.6636, 0.3316, 0.0002], ["Si", 0.8348, 0.671, 0.0031], ["Si", 0.8338, 0.1672, 0.9998], ["C", 0.1651, 0.6689, 0.0129], ["C", 0.3344, 0.0037, 0.0134], ["C", 0.1676, 0.1699, 0.0132], ["C", 0.3352, 0.5023, 0.0136], ["C", 0.5009, 0.8339, 0.013], ["C", 0.4997, 0.3359, 0.0136], ["C", 0.6657, 0.6671, 0.015], ["C", 0.8335, 0.0012, 0.0149], ["C", 0.6641, 0.165, 0.0128], ["C", 0.8301, 0.4997, 0.0149], ["C", 0.002, 0.8358, 0.0151], ["C", 0.9986, 0.3347, 0.0147], ["Si", 0.1666, 0.6674, 0.0565], ["Si", 0.3337, 0.0008, 0.0563], ["Si", 0.1671, 0.1674, 0.0566], ["Si", 0.334, 0.5006, 0.0566], ["Si", 0.5001, 0.8336, 0.0564], ["Si", 0.4996, 0.3336, 0.0568], ["Si", 0.6658, 0.6665, 0.0575], ["Si", 0.8332, 0.0002, 0.0572], ["Si", 0.6656, 0.1658, 0.0563], ["Si", 0.8327, 0.4995, 0.0576], ["Si", 0.001, 0.8341, 0.0575], ["Si", 0.9998, 0.3334, 0.0571], ["C", 0.1667, 0.5, 0.0712], ["C", 0.3333, 0.8333, 0.0712], ["C", 0.1667, 1.0, 0.0712], ["C", 0.3333, 0.3333, 0.0712], ["C", 0.5, 0.6667, 0.0712], ["C", 0.5, 0.1667, 0.0712], ["C", 0.6667, 0.5, 0.0712], ["C", 0.8333, 0.8333, 0.0712], ["C", 0.6667, 1.0, 0.0712], ["C", 0.8333, 0.3333, 0.0712], ["C", 0.0, 0.6667, 0.0712], ["C", 0.0, 0.1667, 0.0712], ["Si", 0.1667, 0.5, 0.1141], ["Si", 0.3333, 0.8333, 0.1141], ["Si", 0.1667, 1.0, 0.1141], ["Si", 0.3333, 0.3333, 0.1141], ["Si", 0.5, 0.6667, 0.1141], ["Si", 0.5, 0.1667, 0.1141], ["Si", 0.6667, 0.5, 0.1141], ["Si", 0.8333, 0.8333, 0.1141], ["Si", 0.6667, 1.0, 0.1141], ["Si", 0.8333, 0.3333, 0.1141], ["Si", 0.0, 0.6667, 0.1141], ["Si", 0.0, 0.1667, 0.1141], ["C", 0.1667, 0.6667, 0.1284], ["C", 0.3333, 0.0, 0.1284], ["C", 0.1667, 0.1667, 0.1284], ["C", 0.3333, 0.5, 0.1284], ["C", 0.5, 0.8333, 0.1284], ["C", 0.5, 0.3333, 0.1284], ["C", 0.6667, 0.6667, 0.1284], ["C", 0.8333, 0.0, 0.1284], ["C", 0.6667, 0.1667, 0.1284], ["C", 0.8333, 0.5, 0.1284], ["C", 0.0, 0.8333, 0.1284], ["C", 0.0, 0.3333, 0.1284], ["Si", 0.1667, 0.6667, 0.1711], ["Si", 0.3333, 0.0, 0.1711], ["Si", 0.1667, 0.1667, 0.1711], ["Si", 0.3333, 0.5, 0.1711], ["Si", 0.5, 0.8333, 0.1711], ["Si", 0.5, 0.3333, 0.1711], ["Si", 0.6667, 0.6667, 0.1711], ["Si", 0.8333, 0.0, 0.1711], ["Si", 0.6667, 0.1667, 0.1711], ["Si", 0.8333, 0.5, 0.1711], ["Si", 0.0, 0.8333, 0.1711], ["Si", 0.0, 0.3333, 0.1711], ["C", 1.0, 0.5, 0.1852], ["C", 0.1667, 0.8333, 0.1852], ["C", 0.0, 0.0, 0.1852], ["C", 0.1667, 0.3333, 0.1852], ["C", 0.3333, 0.6667, 0.1852], ["C", 0.3333, 0.1667, 0.1852], ["C", 0.5, 0.5, 0.1852], ["C", 0.6667, 0.8333, 0.1852], ["C", 0.5, 1.0, 0.1852], ["C", 0.6667, 0.3333, 0.1852], ["C", 0.8333, 0.6667, 0.1852], ["C", 0.8333, 0.1667, 0.1852], ["Si", 1.0, 0.5, 0.2281], ["Si", 0.1667, 0.8333, 0.2281], ["Si", 0.0, 0.0, 0.2281], ["Si", 0.1667, 0.3333, 0.2281], ["Si", 0.3333, 0.6667, 0.2281], ["Si", 0.3333, 0.1667, 0.2281], ["Si", 0.5, 0.5, 0.2281], ["Si", 0.6667, 0.8333, 0.2281], ["Si", 0.5, 1.0, 0.2281], ["Si", 0.6667, 0.3333, 0.2281], ["Si", 0.8333, 0.6667, 0.2281], ["Si", 0.8333, 0.1667, 0.2281], ["C", 0.1667, 0.6667, 0.2424], ["C", 0.3333, 0.0, 0.2424], ["C", 0.1667, 0.1667, 0.2424], ["C", 0.3333, 0.5, 0.2424], ["C", 0.5, 0.8333, 0.2424], ["C", 0.5, 0.3333, 0.2424], ["C", 0.6667, 0.6667, 0.2424], ["C", 0.8333, 0.0, 0.2424], ["C", 0.6667, 0.1667, 0.2424], ["C", 0.8333, 0.5, 0.2424], ["C", 0.0, 0.8333, 0.2424], ["C", 0.0, 0.3333, 0.2424], ["H", 0.1667, 0.6667, 0.2667], ["H", 0.3333, 0.0, 0.2667], ["H", 0.1667, 0.1667, 0.2667], ["H", 0.3333, 0.5, 0.2667], ["H", 0.5, 0.8333, 0.2667], ["H", 0.5, 0.3333, 0.2667], ["H", 0.6667, 0.6667, 0.2667], ["H", 0.8333, 0.0, 0.2667], ["H", 0.6667, 0.1667, 0.2667], ["H", 0.8333, 0.5, 0.2667], ["H", 0.0, 0.8333, 0.2667], ["H", 0.0, 0.3333, 0.2667], ["Sc", 0.3344, 0.1985, 0.7963], ["O", 0.6708, 0.8325, 0.8529], ["O", 0.1343, 0.6305, 0.9219], ["O", 0.3616, 0.6837, 0.6591], ["Al", 0.4518, 0.7467, 0.7834], ["Al", 0.1747, 0.613, 0.7489], ["O", 0.2781, 0.9748, 0.9051], ["O", 0.3451, 0.1878, 0.961], ["Sc", 0.8936, 0.2385, 0.7515], ["O", 0.1746, 0.3384, 0.6581], ["O", 0.178, 0.2573, 0.8026], ["O", 0.1691, 0.574, 0.7097], ["O", 0.8719, 0.8794, 0.704], ["O", 0.0305, 0.6451, 0.7569], ["Al", 0.0896, 0.5229, 0.8902], ["O", 0.1623, 0.3587, 0.9632], ["O", 0.4881, 0.7371, 0.7102], ["O", 0.64, 0.6014, 0.7264], ["O", 0.3144, 0.1626, 0.6626], ["Al", 0.1694, 0.5062, 0.9438], ["O", 0.8798, 0.308, 0.7105], ["O", 0.8315, 0.6665, 0.9654], ["O", 0.4599, 0.1213, 0.7741], ["O", 0.9988, 0.7376, 0.8091], ["O", 0.4176, 0.9881, 0.8435], ["O", 0.4128, 0.028, 0.7093], ["O", 0.3253, 0.7858, 0.762], ["Al", 0.9773, 0.8336, 0.6787], ["O", 0.5032, 0.9926, 0.6587], ["Al", 0.7174, 0.7074, 0.8734], ["Sc", 0.9092, 0.4941, 0.7933], ["O", 0.0678, 0.4321, 0.7654], ["O", 0.8925, 0.0523, 0.7465], ["O", 0.3189, 0.6605, 0.9619], ["Sc", 0.3552, 0.1065, 0.8678], ["O", 0.1755, 0.4293, 0.9051], ["O", 0.9965, 0.9915, 0.6563], ["Al", 0.1551, 0.2598, 0.8946], ["O", 0.0261, 0.4219, 0.8215], ["O", 0.1417, 0.6526, 0.8619], ["O", 0.3599, 0.5652, 0.7629], ["O", 0.6918, 0.826, 0.9634], ["O", 0.6351, 0.7689, 0.7794], ["Sc", 0.6517, 0.18, 0.6918], ["Al", 0.4581, 0.4947, 0.7422], ["Al", 0.6178, 0.8769, 0.8892], ["O", 0.3203, 0.2539, 0.8997], ["O", 0.8396, 0.6814, 0.6573], ["Al", 0.2785, 0.9949, 0.683], ["O", 0.6193, 0.3188, 0.7178], ["O", 0.4545, 0.3548, 0.7644], ["O", 0.4333, 0.8075, 0.8923], ["O", 0.9971, 0.9918, 0.9642], ["O", 0.037, 0.0991, 0.9129], ["O", 0.7458, 0.2603, 0.7778], ["Al", 0.9811, 0.491, 0.6962], ["O", 0.5211, 0.5141, 0.9608], ["Sc", 0.5058, 0.3401, 0.9286], ["Sc", 0.7044, 0.8234, 0.7341], ["Al", 0.5467, 0.8665, 0.6801], ["O", 0.7089, 0.5291, 0.9209], ["Sc", 0.9673, 0.6731, 0.8504], ["O", 0.8876, 0.5898, 0.7058], ["O", 0.911, 0.3659, 0.8848], ["Sc", 0.5833, 0.1162, 0.8126], ["O", 0.805, 0.4743, 0.8367], ["O", 0.668, 0.3318, 0.6589], ["O", 0.2003, 0.0716, 0.837], ["O", 0.5943, 0.2669, 0.8866], ["O", 0.6725, 0.851, 0.6568], ["Al", 0.9953, 0.8766, 0.7899], ["Al", 0.7108, 0.8816, 0.8131], ["O", 0.7518, 0.4964, 0.7688], ["Sc", 0.8908, 0.0744, 0.6878], ["Al", 0.0253, 0.9933, 0.7332], ["Al", 0.6079, 0.3173, 0.7581], ["O", 0.7186, 0.0556, 0.9028], ["O", 0.3507, 0.6546, 0.817], ["Al", 0.823, 0.5086, 0.9484], ["O", 0.1033, 0.1553, 0.7088], ["O", 0.6822, 0.7711, 0.909], ["Al", 0.7237, 0.2071, 0.8852], ["O", 0.9005, 0.7764, 0.8731], ["O", 0.5758, 0.9304, 0.8042], ["Sc", 0.6711, 0.4996, 0.6877], ["O", 0.4979, 0.2606, 0.8292], ["O", 0.0027, 0.5027, 0.6577], ["O", 0.9122, 0.9673, 0.812], ["O", 0.7473, 0.173, 0.8458], ["Al", 0.6799, 0.6683, 0.9428], ["O", 0.477, 0.976, 0.9606], ["O", 0.1552, 0.85, 0.6582], ["Sc", 0.2075, 0.4536, 0.7992], ["Al", 0.6297, 0.3993, 0.8526], ["Sc", 0.8515, 0.0224, 0.9372], ["Al", 0.8647, 0.6354, 0.7435], ["Sc", 0.3491, 0.7823, 0.8503], ["O", 0.6686, 0.3457, 0.9624], ["Al", 0.934, 0.2965, 0.8487], ["O", 0.1728, 0.862, 0.9616], ["O", 0.1538, 0.0134, 0.7691], ["O", 0.8393, 0.1596, 0.9633], ["Sc", 0.3069, 0.9573, 0.7481], ["Sc", 0.173, 0.0376, 0.9344], ["O", 0.8978, 0.8105, 0.7556], ["Al", 0.3323, 0.5871, 0.6941], ["O", 0.0481, 0.2214, 0.8584], ["O", 0.6819, 0.0052, 0.7057], ["O", 0.9719, 0.4872, 0.9633], ["O", 0.5961, 0.5335, 0.863], ["Al", 0.0706, 0.1196, 0.8292], ["O", 0.128, 0.9215, 0.7098], ["O", 0.3474, 0.4335, 0.7078], ["Al", 0.2454, 0.2729, 0.6854], ["O", 0.5202, 0.4979, 0.6588], ["O", 0.8255, 0.1678, 0.6569], ["Sc", 0.3195, 0.8388, 0.9314]]}, "structure_after_r2scan": {"lattice_angstrom": [[9.228, 5.328, 0.0], [-9.228, 5.328, 0.0], [0.0, 0.0, 44.146]], "sites_fractional": [["Si", 0.9997, 0.4987, 0.6215], ["Si", 0.1641, 0.8325, 0.6201], ["Si", 0.9982, 0.9982, 0.6191], ["Si", 0.1684, 0.336, 0.6212], ["Si", 0.3378, 0.6679, 0.6212], ["Si", 0.3304, 0.1668, 0.6223], ["Si", 0.5047, 0.5011, 0.6223], ["Si", 0.6695, 0.8361, 0.6202], ["Si", 0.5015, 0.9981, 0.6207], ["Si", 0.6669, 0.3315, 0.6215], ["Si", 0.8328, 0.6667, 0.6201], ["Si", 0.8331, 0.1671, 0.6202], ["C", 0.1685, 0.6671, 0.6077], ["C", 0.3336, 0.0012, 0.6081], ["C", 0.1669, 0.1675, 0.6072], ["C", 0.3363, 0.501, 0.6074], ["C", 0.5007, 0.8335, 0.6061], ["C", 0.4986, 0.3309, 0.6079], ["C", 0.6673, 0.6677, 0.6066], ["C", 0.8346, 0.0015, 0.6056], ["C", 0.6656, 0.1659, 0.6066], ["C", 0.8326, 0.499, 0.607], ["C", 0.9998, 0.8322, 0.6055], ["C", 0.0014, 0.3339, 0.6067], ["Si", 0.167, 0.6666, 0.5643], ["Si", 0.3336, 0.0008, 0.5642], ["Si", 0.1671, 0.1671, 0.564], ["Si", 0.3341, 0.5004, 0.5643], ["Si", 0.5001, 0.8332, 0.5636], ["Si", 0.4993, 0.3325, 0.5644], ["Si", 0.6664, 0.6666, 0.5639], ["Si", 0.8334, 0.0002, 0.5634], ["Si", 0.6664, 0.1665, 0.5638], ["Si", 0.8329, 0.4995, 0.5641], ["Si", 0.9995, 0.8326, 0.5633], ["Si", 0.0003, 0.3334, 0.564], ["C", 0.1667, 0.5, 0.5496], ["C", 0.3333, 0.8333, 0.5496], ["C", 0.1667, 1.0, 0.5496], ["C", 0.3333, 0.3333, 0.5496], ["C", 0.5, 0.6667, 0.5496], ["C", 0.5, 0.1667, 0.5496], ["C", 0.6667, 0.5, 0.5496], ["C", 0.8333, 0.8333, 0.5496], ["C", 0.6667, 1.0, 0.5496], ["C", 0.8333, 0.3333, 0.5496], ["C", 0.0, 0.6667, 0.5496], ["C", 0.0, 0.1667, 0.5496], ["Si", 0.1667, 0.5, 0.5067], ["Si", 0.3333, 0.8333, 0.5067], ["Si", 0.1667, 1.0, 0.5067], ["Si", 0.3333, 0.3333, 0.5067], ["Si", 0.5, 0.6667, 0.5067], ["Si", 0.5, 0.1667, 0.5067], ["Si", 0.6667, 0.5, 0.5067], ["Si", 0.8333, 0.8333, 0.5067], ["Si", 0.6667, 1.0, 0.5067], ["Si", 0.8333, 0.3333, 0.5067], ["Si", 0.0, 0.6667, 0.5067], ["Si", 0.0, 0.1667, 0.5067], ["C", 0.1667, 0.6667, 0.4924], ["C", 0.3333, 0.0, 0.4924], ["C", 0.1667, 0.1667, 0.4924], ["C", 0.3333, 0.5, 0.4924], ["C", 0.5, 0.8333, 0.4924], ["C", 0.5, 0.3333, 0.4924], ["C", 0.6667, 0.6667, 0.4924], ["C", 0.8333, 0.0, 0.4924], ["C", 0.6667, 0.1667, 0.4924], ["C", 0.8333, 0.5, 0.4924], ["C", 0.0, 0.8333, 0.4924], ["C", 0.0, 0.3333, 0.4924], ["Si", 0.1667, 0.6667, 0.4496], ["Si", 0.3333, 0.0, 0.4496], ["Si", 0.1667, 0.1667, 0.4496], ["Si", 0.3333, 0.5, 0.4496], ["Si", 0.5, 0.8333, 0.4496], ["Si", 0.5, 0.3333, 0.4496], ["Si", 0.6667, 0.6667, 0.4496], ["Si", 0.8333, 0.0, 0.4496], ["Si", 0.6667, 0.1667, 0.4496], ["Si", 0.8333, 0.5, 0.4496], ["Si", 0.0, 0.8333, 0.4496], ["Si", 0.0, 0.3333, 0.4496], ["C", 1.0, 0.5, 0.4355], ["C", 0.1667, 0.8333, 0.4355], ["C", 0.0, 0.0, 0.4355], ["C", 0.1667, 0.3333, 0.4355], ["C", 0.3333, 0.6667, 0.4355], ["C", 0.3333, 0.1667, 0.4355], ["C", 0.5, 0.5, 0.4355], ["C", 0.6667, 0.8333, 0.4355], ["C", 0.5, 1.0, 0.4355], ["C", 0.6667, 0.3333, 0.4355], ["C", 0.8333, 0.6667, 0.4355], ["C", 0.8333, 0.1667, 0.4355], ["Si", 1.0, 0.5, 0.3926], ["Si", 0.1667, 0.8333, 0.3926], ["Si", 0.0, 0.0, 0.3926], ["Si", 0.1667, 0.3333, 0.3926], ["Si", 0.3333, 0.6667, 0.3926], ["Si", 0.3333, 0.1667, 0.3926], ["Si", 0.5, 0.5, 0.3926], ["Si", 0.6667, 0.8333, 0.3926], ["Si", 0.5, 1.0, 0.3926], ["Si", 0.6667, 0.3333, 0.3926], ["Si", 0.8333, 0.6667, 0.3926], ["Si", 0.8333, 0.1667, 0.3926], ["C", 0.1667, 0.6667, 0.3783], ["C", 0.3333, 0.0, 0.3783], ["C", 0.1667, 0.1667, 0.3783], ["C", 0.3333, 0.5, 0.3783], ["C", 0.5, 0.8333, 0.3783], ["C", 0.5, 0.3333, 0.3783], ["C", 0.6667, 0.6667, 0.3783], ["C", 0.8333, 0.0, 0.3783], ["C", 0.6667, 0.1667, 0.3783], ["C", 0.8333, 0.5, 0.3783], ["C", 0.0, 0.8333, 0.3783], ["C", 0.0, 0.3333, 0.3783], ["H", 0.1667, 0.6667, 0.3541], ["H", 0.3333, 0.0, 0.3541], ["H", 0.1667, 0.1667, 0.3541], ["H", 0.3333, 0.5, 0.3541], ["H", 0.5, 0.8333, 0.3541], ["H", 0.5, 0.3333, 0.3541], ["H", 0.6667, 0.6667, 0.3541], ["H", 0.8333, 0.0, 0.3541], ["H", 0.6667, 0.1667, 0.3541], ["H", 0.8333, 0.5, 0.3541], ["H", 0.0, 0.8333, 0.3541], ["H", 0.0, 0.3333, 0.3541], ["Si", 0.9943, 0.4962, 0.0012], ["Si", 0.1668, 0.8375, 0.9987], ["Si", 0.9991, 0.9984, 0.0012], ["Si", 0.1641, 0.3353, 0.9995], ["Si", 0.3316, 0.6652, 0.9992], ["Si", 0.3348, 0.1689, 0.999], ["Si", 0.5007, 0.5006, 0.9992], ["Si", 0.6696, 0.8322, 0.0002], ["Si", 0.4955, 0.9944, 0.9969], ["Si", 0.6632, 0.3292, 0.0003], ["Si", 0.8345, 0.669, 0.003], ["Si", 0.8331, 0.1652, 0.9997], ["C", 0.1645, 0.6669, 0.0131], ["C", 0.3339, 0.0017, 0.0134], ["C", 0.1672, 0.1684, 0.0132], ["C", 0.3343, 0.5002, 0.0135], ["C", 0.5001, 0.8313, 0.0128], ["C", 0.4995, 0.334, 0.0136], ["C", 0.6655, 0.6652, 0.0149], ["C", 0.8329, 0.9993, 0.0148], ["C", 0.6636, 0.1629, 0.0127], ["C", 0.83, 0.4981, 0.0148], ["C", 0.0012, 0.8336, 0.0151], ["C", 0.9977, 0.3325, 0.0148], ["Si", 0.1663, 0.667, 0.0565], ["Si", 0.3336, 0.0004, 0.0563], ["Si", 0.167, 0.1672, 0.0566], ["Si", 0.3339, 0.5002, 0.0566], ["Si", 0.5, 0.833, 0.0563], ["Si", 0.4996, 0.3332, 0.0568], ["Si", 0.6658, 0.6662, 0.0574], ["Si", 0.833, 0.9999, 0.0571], ["Si", 0.6655, 0.1653, 0.0563], ["Si", 0.8326, 0.4992, 0.0575], ["Si", 0.0008, 0.8336, 0.0574], ["Si", 0.9995, 0.3329, 0.0571], ["C", 0.1667, 0.5, 0.0712], ["C", 0.3333, 0.8333, 0.0712], ["C", 0.1667, 1.0, 0.0712], ["C", 0.3333, 0.3333, 0.0712], ["C", 0.5, 0.6667, 0.0712], ["C", 0.5, 0.1667, 0.0712], ["C", 0.6667, 0.5, 0.0712], ["C", 0.8333, 0.8333, 0.0712], ["C", 0.6667, 1.0, 0.0712], ["C", 0.8333, 0.3333, 0.0712], ["C", 0.0, 0.6667, 0.0712], ["C", 0.0, 0.1667, 0.0712], ["Si", 0.1667, 0.5, 0.1141], ["Si", 0.3333, 0.8333, 0.1141], ["Si", 0.1667, 1.0, 0.1141], ["Si", 0.3333, 0.3333, 0.1141], ["Si", 0.5, 0.6667, 0.1141], ["Si", 0.5, 0.1667, 0.1141], ["Si", 0.6667, 0.5, 0.1141], ["Si", 0.8333, 0.8333, 0.1141], ["Si", 0.6667, 1.0, 0.1141], ["Si", 0.8333, 0.3333, 0.1141], ["Si", 0.0, 0.6667, 0.1141], ["Si", 0.0, 0.1667, 0.1141], ["C", 0.1667, 0.6667, 0.1284], ["C", 0.3333, 0.0, 0.1284], ["C", 0.1667, 0.1667, 0.1284], ["C", 0.3333, 0.5, 0.1284], ["C", 0.5, 0.8333, 0.1284], ["C", 0.5, 0.3333, 0.1284], ["C", 0.6667, 0.6667, 0.1284], ["C", 0.8333, 0.0, 0.1284], ["C", 0.6667, 0.1667, 0.1284], ["C", 0.8333, 0.5, 0.1284], ["C", 0.0, 0.8333, 0.1284], ["C", 0.0, 0.3333, 0.1284], ["Si", 0.1667, 0.6667, 0.1711], ["Si", 0.3333, 0.0, 0.1711], ["Si", 0.1667, 0.1667, 0.1711], ["Si", 0.3333, 0.5, 0.1711], ["Si", 0.5, 0.8333, 0.1711], ["Si", 0.5, 0.3333, 0.1711], ["Si", 0.6667, 0.6667, 0.1711], ["Si", 0.8333, 0.0, 0.1711], ["Si", 0.6667, 0.1667, 0.1711], ["Si", 0.8333, 0.5, 0.1711], ["Si", 0.0, 0.8333, 0.1711], ["Si", 0.0, 0.3333, 0.1711], ["C", 1.0, 0.5, 0.1852], ["C", 0.1667, 0.8333, 0.1852], ["C", 0.0, 0.0, 0.1852], ["C", 0.1667, 0.3333, 0.1852], ["C", 0.3333, 0.6667, 0.1852], ["C", 0.3333, 0.1667, 0.1852], ["C", 0.5, 0.5, 0.1852], ["C", 0.6667, 0.8333, 0.1852], ["C", 0.5, 1.0, 0.1852], ["C", 0.6667, 0.3333, 0.1852], ["C", 0.8333, 0.6667, 0.1852], ["C", 0.8333, 0.1667, 0.1852], ["Si", 1.0, 0.5, 0.2281], ["Si", 0.1667, 0.8333, 0.2281], ["Si", 0.0, 0.0, 0.2281], ["Si", 0.1667, 0.3333, 0.2281], ["Si", 0.3333, 0.6667, 0.2281], ["Si", 0.3333, 0.1667, 0.2281], ["Si", 0.5, 0.5, 0.2281], ["Si", 0.6667, 0.8333, 0.2281], ["Si", 0.5, 1.0, 0.2281], ["Si", 0.6667, 0.3333, 0.2281], ["Si", 0.8333, 0.6667, 0.2281], ["Si", 0.8333, 0.1667, 0.2281], ["C", 0.1667, 0.6667, 0.2424], ["C", 0.3333, 0.0, 0.2424], ["C", 0.1667, 0.1667, 0.2424], ["C", 0.3333, 0.5, 0.2424], ["C", 0.5, 0.8333, 0.2424], ["C", 0.5, 0.3333, 0.2424], ["C", 0.6667, 0.6667, 0.2424], ["C", 0.8333, 0.0, 0.2424], ["C", 0.6667, 0.1667, 0.2424], ["C", 0.8333, 0.5, 0.2424], ["C", 0.0, 0.8333, 0.2424], ["C", 0.0, 0.3333, 0.2424], ["H", 0.1667, 0.6667, 0.2667], ["H", 0.3333, 0.0, 0.2667], ["H", 0.1667, 0.1667, 0.2667], ["H", 0.3333, 0.5, 0.2667], ["H", 0.5, 0.8333, 0.2667], ["H", 0.5, 0.3333, 0.2667], ["H", 0.6667, 0.6667, 0.2667], ["H", 0.8333, 0.0, 0.2667], ["H", 0.6667, 0.1667, 0.2667], ["H", 0.8333, 0.5, 0.2667], ["H", 0.0, 0.8333, 0.2667], ["H", 0.0, 0.3333, 0.2667], ["Sc", 0.3313, 0.1837, 0.7961], ["O", 0.6645, 0.8168, 0.853], ["O", 0.13, 0.6236, 0.9209], ["O", 0.3622, 0.6807, 0.6587], ["Al", 0.4488, 0.7332, 0.7836], ["Al", 0.1832, 0.5948, 0.7486], ["O", 0.2765, 0.9673, 0.9055], ["O", 0.3441, 0.1836, 0.9611], ["Sc", 0.8895, 0.2235, 0.751], ["O", 0.1808, 0.3417, 0.6583], ["O", 0.1753, 0.2419, 0.8029], ["O", 0.1687, 0.5563, 0.7091], ["O", 0.8643, 0.8646, 0.7036], ["O", 0.0402, 0.6332, 0.7564], ["Al", 0.0878, 0.5137, 0.8897], ["O", 0.1592, 0.355, 0.9633], ["O", 0.4836, 0.7218, 0.7091], ["O", 0.6296, 0.5864, 0.7261], ["O", 0.3094, 0.1551, 0.6626], ["Al", 0.1614, 0.5004, 0.944], ["O", 0.8755, 0.2964, 0.7105], ["O", 0.8303, 0.6621, 0.9652], ["O", 0.4551, 0.1065, 0.7741], ["O", 0.995, 0.7236, 0.8082], ["O", 0.4134, 0.9744, 0.8435], ["O", 0.4061, 0.0146, 0.7097], ["O", 0.328, 0.774, 0.7617], ["Al", 0.9762, 0.8284, 0.678], ["O", 0.4985, 0.9871, 0.6585], ["Al", 0.7089, 0.6897, 0.8735], ["Sc", 0.9089, 0.4807, 0.793], ["O", 0.0645, 0.4142, 0.7652], ["O", 0.8836, 0.0342, 0.7468], ["O", 0.313, 0.6553, 0.9619], ["Sc", 0.3542, 0.0953, 0.868], ["O", 0.1724, 0.4207, 0.9052], ["O", 0.9921, 0.9852, 0.6561], ["Al", 0.1545, 0.2519, 0.8948], ["O", 0.0213, 0.4049, 0.8211], ["O", 0.1399, 0.6397, 0.8607], ["O", 0.3509, 0.5506, 0.7622], ["O", 0.6919, 0.8227, 0.9632], ["O", 0.6303, 0.7533, 0.7796], ["Sc", 0.6491, 0.1721, 0.6911], ["Al", 0.4509, 0.4787, 0.7421], ["Al", 0.6156, 0.8654, 0.8894], ["O", 0.3199, 0.247, 0.8999], ["O", 0.8387, 0.6753, 0.6573], ["Al", 0.2765, 0.9869, 0.6828], ["O", 0.6137, 0.3064, 0.7175], ["O", 0.4543, 0.3443, 0.765], ["O", 0.4314, 0.7983, 0.8925], ["O", 0.9974, 0.9895, 0.9644], ["O", 0.0363, 0.091, 0.913], ["O", 0.7411, 0.2464, 0.7775], ["Al", 0.981, 0.4788, 0.6959], ["O", 0.5198, 0.5101, 0.9609], ["Sc", 0.5032, 0.3352, 0.9294], ["Sc", 0.6964, 0.8041, 0.7336], ["Al", 0.5372, 0.8548, 0.6797], ["O", 0.706, 0.5213, 0.9209], ["Sc", 0.9645, 0.6609, 0.8497], ["O", 0.8864, 0.5755, 0.7058], ["O", 0.9089, 0.3551, 0.8844], ["Sc", 0.5788, 0.1018, 0.8124], ["O", 0.8022, 0.4627, 0.8361], ["O", 0.666, 0.327, 0.6589], ["O", 0.1983, 0.0575, 0.8372], ["O", 0.5929, 0.2557, 0.8862], ["O", 0.6726, 0.8523, 0.6568], ["Al", 0.9912, 0.8636, 0.7895], ["Al", 0.7066, 0.866, 0.8132], ["O", 0.7559, 0.4853, 0.7674], ["Sc", 0.8763, 0.0557, 0.6867], ["Al", 0.0178, 0.9809, 0.7327], ["Al", 0.6069, 0.3061, 0.7578], ["O", 0.7178, 0.0446, 0.9027], ["O", 0.3475, 0.6389, 0.8168], ["Al", 0.8221, 0.504, 0.9484], ["O", 0.0904, 0.1433, 0.7082], ["O", 0.6757, 0.756, 0.9087], ["Al", 0.7217, 0.1958, 0.8851], ["O", 0.8919, 0.7586, 0.8725], ["O", 0.5717, 0.9149, 0.8048], ["Sc", 0.669, 0.4921, 0.6876], ["O", 0.4959, 0.2461, 0.829], ["O", 0.0021, 0.4966, 0.6576], ["O", 0.9085, 0.9532, 0.812], ["O", 0.7445, 0.1607, 0.8458], ["Al", 0.6787, 0.6628, 0.943], ["O", 0.4759, 0.9718, 0.9606], ["O", 0.1531, 0.8456, 0.6577], ["Sc", 0.2029, 0.4372, 0.7997], ["Al", 0.6274, 0.386, 0.8522], ["Sc", 0.8519, 0.0193, 0.9378], ["Al", 0.8773, 0.6254, 0.7434], ["Sc", 0.3498, 0.7696, 0.8501], ["O", 0.6686, 0.3421, 0.9625], ["Al", 0.9315, 0.2823, 0.8488], ["O", 0.1712, 0.8566, 0.9616], ["O", 0.1499, 0.0002, 0.769], ["O", 0.8382, 0.1574, 0.9631], ["Sc", 0.301, 0.9407, 0.7483], ["Sc", 0.1718, 0.0307, 0.9349], ["O", 0.8976, 0.7957, 0.7548], ["Al", 0.3302, 0.5697, 0.6921], ["O", 0.0479, 0.2101, 0.8586], ["O", 0.6732, 0.9944, 0.7054], ["O", 0.9725, 0.4842, 0.9633], ["O", 0.5882, 0.5169, 0.8624], ["Al", 0.0682, 0.1049, 0.8298], ["O", 0.1231, 0.9144, 0.7091], ["O", 0.3418, 0.4162, 0.7079], ["Al", 0.2354, 0.2592, 0.6852], ["O", 0.5204, 0.4978, 0.6589], ["O", 0.8242, 0.163, 0.6569], ["Sc", 0.318, 0.8315, 0.9318]]}, "definitions": "The barrier for holes is the channel's valence edge less the insulator's, and that for electrons is the insulator's conduction edge less the channel's. By our own rule, the glass's valence edge passes over one filled level for every 20 anions, which in oxides usually puts it 0.2 to 0.7 eV under the highest, and with nitrogen can put it further. Its conduction edge passes over up to as many empty levels that are spread over fewer than ten atoms.", "run_times": ["r²SCAN and HSE06 on the channel's crystal (8 atoms): 8 s on 16 vCPUs (Intel Xeon).", "melt, quench and vibrations of the glass with PET-MAD, 6 runs (120 atoms): 1,468 to 2,858 s each on 4 vCPUs (AMD EPYC, Intel Xeon).", "r²SCAN relaxation of the glass in the DFT code, 6 runs (120 atoms): 139 to 681 s each on 16 vCPUs (AMD EPYC).", "levels of the glass in the DFT code, once with HSE06 and twice with dielectric-dependent PBE0, 6 runs (120 atoms): 236 to 462 s each on 16 vCPUs (AMD EPYC, Intel Xeon).", "melt and quench of the insulator on the channel with PET-MAD, 10 runs (285 atoms): 1,368 to 2,111 s each on 16 vCPUs (AMD EPYC).", "r²SCAN relaxation of the stack in the DFT code, 10 runs (381 atoms): 144 to 505 s each on 16 vCPUs (AMD EPYC, Intel Xeon)."]}